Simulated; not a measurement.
{"conductor": "TiN (rock salt)", "space_group": "Fm-3m (225)", "shape": "a free-standing wire along [111]", "atoms_in_the_bare_cut's_repeat": "Ti19N19", "nominal_diameter_nm_at_r²SCAN's_lattice": 0.79, "series": ["The wires of TiN (rock salt) along [111]", "Conductors' bare wires of about 0.8 nm in diameter"], "about": "The ballistic conductance counts the channels that are open along the current, with the atoms at rest. It's the most that this perfect periodic structure could pass, with ideal contacts, and isn't a resistivity: a real line conducts far less once it's longer than a mean free path, and roughness can scatter its surface's states most.", "method": "Plane-wave PAW DFT in VASP, in r²SCAN, PBEsol and RPBE, at 450 eV, with the datasets N and Ti_pv, about 11 Å of vacuum and no dipole correction. The structure is r²SCAN's, and in PBEsol and RPBE it's scaled evenly to that method's own bulk volume, without being relaxed again. The self-consistent run, which gives the work function, has a Gaussian smearing of 0.06 eV, and k-points that span 60 Å or more. In its fixed potential we took the bands and their slopes at 27 k-points in r²SCAN, on a mesh that is 3 times as fine near the Fermi level. Our own script then continued each level linearly across its cell of that mesh, found the chemical potential at 300 K, and averaged the number of open channels over the electrons' energies. The bulk's values are calculated likewise, along the same direction. The nominal diameter and cross-section are those of a cylinder that holds the conductor's atoms at the bulk's mean volume for an atom. The excess energy is at 0 K, over as much of the bulk crystal as its atoms make. 1 fΩ m² is 10⁻¹⁵ Ω m², and one quantum is 77.5 µS.", "structure_found_by": "Of the round cuts of about this diameter through the crystal, we took the one that breaks the fewest bonds for its girth and keeps near the formula, by a count of bonds and not by DFT. It keeps r²SCAN's bulk lattice along its axis, in the shortest repeat. PBEsol relaxed all its atoms, both as cut and from a shaken start with no symmetry. The shaken one ended no lower, to within 11 meV, so r²SCAN then relaxed the other. Longer repeats and other packings weren't searched, so it needn't be the lowest form, and a real wire might reconstruct or break up. r²SCAN's relaxation has 0.1 eV of smearing, and k-points that span 40 Å or more. With those it also tried a start with parallel moments and one with mixed signs. The cell is 0.977 eV lower with moments, so it was relaxed again with them, and the other methods start from those. Each method's final run also started from larger moments, whose state is taken, with no further relaxation, if it's over 3 meV lower. Another magnetic order may be lower still.", "tests": "Our sums gave free electrons' exact conductance within 1% in one, two and three dimensions, but they can miscount at a node or a small gap, usually upwards, unless the mesh there is very fine. Several metals' bulk conductances are within about 1% of those that a second code, our DFT code, gave by another method, and CoSi's and CuAl2's within 3%. A finer mesh moved most tested bulks' by at most about 1%. In six wires, of Cu, Ru, Mo, NiAl, CoSi and NbAs, a cutoff of 600 eV, 5 Å more vacuum or denser k-points in the self-consistent run moved r²SCAN's conductance by at most 1.3%, its excess energy by 0.2% and its work function by 0.09 eV (2%). Two other settings matter more. ", "lab_check": "The conductance hasn't been checked against measurements. The work functions missed our check, on 24 clean faces of ten elements, in films of 1.5 nm or more, against Derry, Kern and Worth's recommended values (as arXiv:1902.07811 quotes them). On average r²SCAN's were 0.28 eV (5.9%) off, PBEsol's 0.20 eV (4.2%) and RPBE's 0.41 eV (8.7%), mostly too low, where our mark was 5%. Their changes between faces were 38 to 43% off, against a mark of 35%, though about 89% had the right sign.", "doubts": ["Some of these results are doubtful; see the notes after them."], "results": {"r²SCAN": {"ballistic_conductance_along": {"[111]": {"in_quanta_of_2e2_over_h": 1.06, "per_area_of_the_cross_section_per_fOhm_m2": 0.167, "the_bulk's_per_fOhm_m2": 1.32, "over_the_bulk's": 0.127, "quanta_with_the_chemical_potential_shifted_by_eV": {"-0.2": 2.13, "-0.1": 1.8, "+0.1": 0.749, "+0.2": 1.67}, "percent_in_the_up_spin": 95, "conductivity_over_the_bulk's_if_all_states_had_one_lifetime": 0.0192}}, "density_of_states_at_the_chemical_potential_per_eV_and_atom_of_the_conductor": 0.314, "the_bulk's_density_of_states": 0.409, "work_function_eV": 3.49, "excess_energy_eV_per_atom": 0.933, "excess_energy_per_nominal_surface_J_m2": 3.12, "moments_in_the_atoms'_spheres_muB": {"least": -0.02, "most": 0.42, "sum": 4.0}}, "PBEsol": {"lengths_scaled_by": 0.9933, "ballistic_conductance_along": {"[111]": {"in_quanta_of_2e2_over_h": 2.05, "per_area_of_the_cross_section_per_fOhm_m2": 0.327, "the_bulk's_per_fOhm_m2": 1.33, "over_the_bulk's": 0.245, "quanta_with_the_chemical_potential_shifted_by_eV": {"-0.2": 1.45, "-0.1": 1.06, "+0.1": 2.9, "+0.2": 2.08}, "percent_in_the_up_spin": 86, "conductivity_over_the_bulk's_if_all_states_had_one_lifetime": 0.0489}}, "density_of_states_at_the_chemical_potential_per_eV_and_atom_of_the_conductor": 0.898, "the_bulk's_density_of_states": 0.404, "work_function_eV": 3.23, "excess_energy_eV_per_atom": 0.958, "excess_energy_per_nominal_surface_J_m2": 3.24, "moments_in_the_atoms'_spheres_muB": {"least": -0.01, "most": 0.34, "sum": 3.96}}, "RPBE": {"lengths_scaled_by": 1.0095, "ballistic_conductance_along": {"[111]": {"in_quanta_of_2e2_over_h": 1.36, "per_area_of_the_cross_section_per_fOhm_m2": 0.211, "the_bulk's_per_fOhm_m2": 1.29, "over_the_bulk's": 0.163, "quanta_with_the_chemical_potential_shifted_by_eV": {"-0.2": 1.81, "-0.1": 1.33, "+0.1": 2.13, "+0.2": 2.01}, "percent_in_the_up_spin": 97, "conductivity_over_the_bulk's_if_all_states_had_one_lifetime": 0.0315}}, "density_of_states_at_the_chemical_potential_per_eV_and_atom_of_the_conductor": 0.72, "the_bulk's_density_of_states": 0.44, "work_function_eV": 3.23, "excess_energy_eV_per_atom": 0.772, "excess_energy_per_nominal_surface_J_m2": 2.53, "moments_in_the_atoms'_spheres_muB": {"least": -0.02, "most": 0.37, "sum": 4.07}}}, "agreement_on_the_conductance_per_area": {"[111]": {"range_across_methods_as_percent_of_their_mean": 68, "it_is": "below the bulk's in every method"}}, "inside_the_wire": {"about": "In r²SCAN. The shares of the conductance along [111] weigh each state by its projections on the atoms' spheres, which favour d orbitals.", "a_bond_joins_atoms_of_the_ideal_cut_within_A": 2.54, "percent_of_the_bulk's_bonds_lost": 26, "mean_change_in_a_bond's_length_percent": -3.4, "widest_distance_across_between_nuclei_A": 6.5, "percent_of_atoms_that_lost_a_bond": 63, "percent_of_the_conductance_on_those": 82}, "structure_in_r²SCAN": {"repeat_A": [[7.3346, 0.0, 0.0]], "currents'_directions": {"[111]": [1.0, 0.0, 0.0]}, "atoms_A": [["Ti", 0.0, 4.475, 7.751], ["N", 3.667, 4.475, 7.751], ["Ti", 4.946, 5.368, 6.206], ["Ti", 2.389, 3.582, 9.296], ["N", 1.231, 5.38, 6.183], ["N", 6.103, 3.57, 9.318], ["Ti", 2.389, 6.26, 7.751], ["Ti", 2.388, 3.582, 6.205], ["Ti", 4.946, 5.368, 9.297], ["Ti", 4.946, 2.69, 7.751], ["N", 6.103, 6.285, 7.751], ["N", 6.103, 3.57, 6.184], ["N", 1.231, 5.38, 9.318], ["N", 1.231, 2.665, 7.751], ["Ti", 0.0, 6.987, 6.3], ["Ti", 0.0, 1.963, 9.202], ["N", 3.667, 1.913, 9.229], ["Ti", 0.0, 4.475, 4.85], ["Ti", 0.0, 4.475, 10.652], ["N", 3.667, 7.037, 6.272], ["N", 3.667, 4.475, 4.794], ["N", 3.667, 4.475, 10.708], ["Ti", 0.0, 6.988, 9.202], ["Ti", 0.0, 1.962, 6.3], ["N", 3.667, 7.037, 9.23], ["N", 3.667, 1.913, 6.272], ["Ti", 2.672, 6.095, 4.946], ["Ti", 4.663, 2.855, 10.556], ["N", 1.088, 2.849, 10.565], ["Ti", 4.663, 7.714, 7.752], ["Ti", 4.663, 2.856, 4.946], ["Ti", 2.672, 6.094, 10.555], ["Ti", 2.671, 1.236, 7.75], ["N", 6.247, 6.101, 4.936], ["N", 1.087, 7.726, 7.751], ["N", 1.087, 2.851, 4.936], ["N", 6.248, 6.099, 10.566], ["N", 6.247, 1.224, 7.751]], "their_moments_muB": [0.08, 0.03, 0.0, 0.0, -0.02, -0.02, 0.0, 0.0, 0.0, 0.0, -0.02, -0.02, -0.02, -0.02, 0.26, 0.26, -0.02, 0.26, 0.26, -0.01, -0.02, -0.02, 0.26, 0.26, -0.01, -0.01, 0.42, 0.42, 0.0, 0.42, 0.42, 0.42, 0.42, 0.0, 0.0, 0.0, 0.0, 0.0]}, "notes_on_the_results": {"doubts": ["It has moments in r²SCAN, unlike the bulk in these runs. r²SCAN tends to overestimate a metal's moments, so they may be too large or spurious.", "In r²SCAN and RPBE the conductance changes by over half within 0.1 eV of the chemical potential, so a small error in the levels would move it much."]}, "run_times": ["r²SCAN relaxation of a bulk crystal, in VASP, 2 runs (2 atoms): 19 to 41 s each on 16 vCPUs (AMD EPYC).", "r²SCAN bands of a bulk crystal, in VASP (2 atoms): 343 s on 16 vCPUs (Intel Xeon).", "PBEsol relaxation of a bulk crystal, in VASP, 2 runs (2 atoms): 12 to 13 s each on 16 vCPUs (AMD EPYC, Intel Xeon).", "PBEsol bands of a bulk crystal, in VASP (2 atoms): 87 s on 16 vCPUs (Intel Xeon).", "RPBE relaxation of a bulk crystal, in VASP, 2 runs (2 atoms): 11 to 15 s each on 16 vCPUs (AMD EPYC, Intel Xeon).", "RPBE bands of a bulk crystal, in VASP (2 atoms): 105 s on 16 vCPUs (Intel Xeon).", "PBEsol relaxation of a wire, in VASP, 2 runs (38 atoms): 1,262 to 1,653 s each on 32 vCPUs (AMD EPYC).", "r²SCAN relaxation of a wire, in VASP, 2 runs (38 atoms): 741 to 2,102 s each on 32 vCPUs (Intel Xeon).", "r²SCAN single point of a wire, in VASP, 3 runs (38 atoms): 535 to 1,009 s each on 32 vCPUs (AMD EPYC).", "r²SCAN bands of a wire, in VASP (38 atoms): 13,914 s on 32 vCPUs (Intel Xeon).", "r²SCAN single point of a bulk crystal, in VASP (2 atoms): 54 s on 16 vCPUs (AMD EPYC).", "PBEsol bands of a wire, in VASP (38 atoms): 4,065 s on 32 vCPUs (Intel Xeon).", "PBEsol single point of a wire, in VASP (38 atoms): 609 s on 32 vCPUs (AMD EPYC).", "PBEsol single point of a bulk crystal, in VASP (2 atoms): 20 s on 16 vCPUs (AMD EPYC).", "RPBE bands of a wire, in VASP (38 atoms): 5,376 s on 32 vCPUs (Intel Xeon).", "RPBE single point of a wire, in VASP (38 atoms): 694 s on 32 vCPUs (AMD EPYC).", "RPBE single point of a bulk crystal, in VASP (2 atoms): 24 s on 16 vCPUs (AMD EPYC)."]}